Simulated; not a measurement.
{"formula": "Ca4Sb3", "space_group": "I-43d", "property": "optical response and colour of a metal", "method": {"name": "r²SCAN+rVV10", "program": "dft", "known_error": "In our tests on 21 metals, its reflectance near 633 nm missed the measured one by 4 percentage points in the median, but by 19 to 28 in copper, TiN and AuAl₂, and in an earlier test by 38 in VN."}, "notes": ["The spectrum is that of independent particles, without local fields or spin–orbit coupling. The free electrons' damping isn't calculated, but taken as 0.1 eV. The transitions between bands are smeared by 0.1 eV, and their lifetimes, which would smooth peaks and dips, are left out.", "A reflectance is a flat surface's at normal incidence, and the colour is that of its mirror reflection in daylight. They and ε are means over polarisations. The film is free-standing and has that mean ε, and the sunlight is AM1.5G. The sphere is far smaller than the wavelength, and a value for a range is a mean over photon energy.", "The lowest plasmon is taken as the first energy at which ε₁ rises through zero with an ε₂ under 2, or under 5 if that zero is sharp. The strongest peak of energy loss can lie far higher. Over 8 eV ε₁ often grazes zero, so the plasmon can be many eV wide, and another zero could have counted. Its energy hasn't been tested against measurement."], "values": {"unscreened_plasma_energy_of_free_electrons_eV": 1.92, "lowest_plasmon_eV": 13.16, "interband_onset_eV": null, "reflectance_percent": {"450 nm": 40, "550 nm": 34, "633 nm": 25, "650 nm": 23}, "permittivity_at_633_nm": {"ε1": 8.8, "ε2": 0.37}, "interband_ε2": {"0.5 eV": 45, "0.75 eV": 14, "1 eV": 5.2, "1.25 eV": 4.6, "1.5 eV": 1.6, "2 eV": 0.38, "3 eV": 13, "5 eV": 10}, "colour_CIELAB": {"L*": 64, "a*": -5, "b*": -9, "C*": 10}, "sunlight_absorbed_by_an_opaque_piece_percent": 67, "daylight_through_a_10_nm_film_percent": 54, "absorption_of_a_small_sphere_in_water_um2_per_um3": {"400 to 700 nm": 7.8, "700 to 1350 nm": 12}, "mean_interband_ε2_from_800_to_2500_nm": 11}, "structure": {"cell": {"a": 9.426}, "sites": [["Ca", "16c", 0.0744, 0.0744, 0.0744], ["Sb", "12a", 0.375, 0, 0.25]], "relaxed_in": "r²SCAN+rVV10", "starting_structure": "a calculated one, made by putting other elements into a structure from the Materials Project or the Crystallography Open Database and relaxing it with the learned potential PET-OMat"}, "ground_state": {"method": "r²SCAN+rVV10", "program": "dft", "energy_above_hull_meV_per_atom": 25, "magnetic_order": "none"}, "notes_on_the_results": {"notes": ["The mean ε₁ first rises through zero at 0.27 eV, but with an ε₂ of 48 that is too damped to count as a plasmon. The lowest zero that is sharp, or has little loss, is the plasmon at 13.16 eV.", "Up to 8 eV, the mean ε₂ of the transitions between bands has local peaks of 50 at 0.4 eV, 13 at 2.8 eV and 11 at 4.9 eV. It is already over 1 at 0.3 eV, the lowest energy that is looked at, so no onset is given. But it falls under 1 higher up. Counting only energies below 5 eV, it stays there longest from 1.62 eV, and that stretch ends at 2.07 eV. A clear window, in which it stays under 1 just above the plasmon, is looked for only where the plasmon lies under 5 eV.", "Between 0.5 and 5 eV, a small sphere of it in water absorbs with its most prominent peak at 1.03 eV, where its cross-section for each volume is 20 μm² per μm³ and ε is −2.2 + 5.3i. By 5 eV that cross-section has risen further, to 49. The sphere's plasmon needs ε₁ near −3.5 and a small ε₂.", "The remaining notes are on the crystal's structure and ground state.", "The crystal lies 25 meV per atom above another structure of this formula, one built by analogy with a form of Ca₄As₃, in space group Pbam."]}, "run_times": {"this_property": ["r²SCAN+rVV10 single point with independent-particle optics (14 atoms, 6×6×6 k-mesh, 239 bands, k·p interpolation between the k-points): 2.9 min on 4 vCPUs (Intel Xeon)."]}}